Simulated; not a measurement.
{"formula": "SrAg", "space_group": "Pnma", "property": "surface energy and work function", "of": {"face": "(0 0 1)", "termination": "half a plane of SrAg, with SrAg at 1.55 Å, SrAg at 3.14 Å, SrAg at 4.73 Å and SrAg at 6.32 Å beneath it as cut"}, "method": {"name": "r²SCAN on a slab", "program": "dft", "known_error": "In our r²SCAN tests, work functions were 0.2 eV too low on average and up to 0.7 (37 faces of 16 crystals), and five elements' mean surface energies within 21% of measurement; compounds' are untested."}, "notes": ["The surface stress is rough: in our test on one face of a metal, it went from 0.8 to 1.9 N/m with the mesh and the thickness.", "The cut leaves half of one plane on each side, and a face that ends in a whole plane can have very different values.", "The cut breaks 15.1 Sr–Ag (3.34 to 3.48 Å) and 15.1 Sr–Sr (4.14 to 4.19 Å) bonds per nm², for the two new faces together.", "The slab is bare and stoichiometric. A learned potential (PET-OMat) chose its cut and starting positions, from which r²SCAN relaxed it. A reconstruction may have been missed, and no other thickness was tried."], "structure": {"cell": {"a": 16.676, "b": 4.767, "c": 6.362}, "sites": [["Sr", "4c", 0.0348, 0.25, 0.245], ["Sr", "4c", 0.285, 0.25, 0.0079], ["Ag", "4c", 0.1082, 0.25, 0.7569], ["Ag", "4c", 0.3577, 0.25, 0.4967]], "relaxed_in": "r²SCAN", "starting_structure": "a measured one from the Crystallography Open Database", "slab": {"atoms": 32, "thickness_A": 12.7, "surface_cell": {"a": 4.77, "b": 16.68, "gamma": 90.0}}}, "values": {"surface_energy_J_per_m2": 0.52, "work_function_eV": 2.55, "tensile_surface_stress_averaged_over_directions_N_per_m": 0.3, "outer_atoms_move_out_from_slab_middle_A": {"Ag": -0.28, "Sr": -0.05}}, "ground_state": {"method": "r²SCAN", "program": "dft", "energy_above_hull_meV_per_atom": 0, "magnetic_order": "none"}, "notes_on_the_results": {"notes": ["Another cut of this face gives 0.58 J/m²."]}, "run_times": {"this_property": ["The learned potential PET-OMat, first guess at the structure, which DFT may not use (16 atoms): 8 s on 4 vCPUs (Intel Xeon).", "The learned potential PET-OMat, screening and relaxations of candidate slabs, 3 runs (at most 112 atoms): from 37 s (1 face) to 3.1 min (15 faces) on 16 vCPUs, summing to 4.4 min.", "r²SCAN relaxation in a fixed cell (32 atoms, 24 k-points, cell with vacuum, 4 steps): 4 s on one H100 GPU.", "r²SCAN single point, 3 runs: from 94 s (16 atoms, 528 k-points) to 4.6 min (32 atoms, 48 k-points, cell with vacuum) on 4 vCPUs, summing to 9.2 min.", "r²SCAN relaxation in a fixed cell, 3 runs (cell with vacuum, 4 steps): from 22 s (16 atoms, 48 k-points) to 62 s (32 atoms, 24 k-points) on 16 vCPUs (AMD EPYC), summing to 2.3 min.", "r²SCAN single point, 4 runs: from 17 s (16 atoms, 108 k-points, cell with vacuum) to 1.7 min (32 atoms, 48 k-points, cell with vacuum) on 16 vCPUs (AMD EPYC), summing to 3.2 min.", "Together these used 3.3 vCPU-hours and 4 s of an H100.", "These runs were for 4 cuts of its faces together."]}}